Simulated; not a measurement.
{"step": "CH2C(O)CHC(C)O* → CH2C(O)CHCO* + C*", "face": "Ru(0001)", "about": "Part of a network of reactions for the thermal atomic layer deposition of Ru on itself. The slab was cut from the crystal at rev-vdW-DF2's lattice (a = 2.711, c = 4.276 Å), and is 6.4 Å thick, with its lowest 50% of atoms held. In rev-vdW-DF2's tests of this slab with Cl, CO and an adatom, a finer k-mesh than the energies' moved an energy of adsorption by up to 0.01 eV (0.5%), a wider cell (where the site was the same) by 0.01 eV (0.6%), and more held layers by 0.07 eV (3.3%), where the percentages are of those energies' mean size.", "method": "Plane-wave PAW DFT in our DFT code. rev-vdW-DF2 made the structures and vibrations, from starts that learned potentials proposed, and r²SCAN+rVV10, optB88-vdW and RPBE are single points on those structures. optB88-vdW is close kin to rev-vdW-DF2, so their agreement shows little, and RPBE has no dispersion, so it binds large fragments too weakly. A star marks what is adsorbed. Each fragment is alone in its cell on a clean face, where a film that grows is crowded and rough. Energies are electronic, with no zero-point energy unless they say so. The slab is Ru64, with its lowest 32 atoms held, in a cell of 1.02 nm² by 22.5 Å, with a dipole correction. Its k-mesh is 2×2 shifted for structures and 3×3 shifted for energies, which are extrapolated from a Gaussian smearing of 0.2 eV. Each energy had a search for lower electronic states. rev-vdW-DF2's also tested for a magnet, and the other methods have spin only where it found one. Wavenumbers are with the slab held still, so by the reduced mass the stretch of a bond to one of its atoms is too low, by up to about half where that atom is much the lighter. Reactants and products are each at their lowest found, and apart, from runs that aren't among those timed here. Atoms count as bonded within 1.22 times the sum of their covalent radii plus 0.1 Å, and hollows of different stacking aren't told apart.", "search": "The learned potential PET-MAD began 18 scans and 40 guesses with the bonds half made, and refined the lowest, which it also tried at 24 other places. Another learned potential climbed from 32 copies of the lowest tops. DFT tried 2 of the lowest paths, and a lower one may exist. Moves between sites and conformers are taken to be faster than the step. One calculator jumped between all these structures, which is the likely cause of any warning on its trajectory's energy.", "known_errors": ["Against 15 barriers of small molecules on Ru, Rh, Ir and NiAl, derived from measurements (three are those of functionals that match molecular beams, one of them RPBE), the mean absolute error was 0.41 eV (46% of the mean size) in rev-vdW-DF2, 0.50 (55%) in r²SCAN+rVV10, 0.35 (39%) in optB88-vdW and 0.16 (18%) in RPBE. On average rev-vdW-DF2 put the 7 from the gas 0.56 eV (77%) too low, the 5 splittings on the surface 0.29 eV (31%) too low and the 3 recombinations 0.28 eV (22%) too high. In rev-vdW-DF2, 29 differences between them of over 0.2 eV (0.87 on average) were 58% off, and 86% had the right sign. So rev-vdW-DF2 missed our pass mark (0.2 eV and 25%, with differences under 50% off and 85% right in sign). RPBE met it. Trends between faces are barely tested. No measured case had a halogen, a precursor or a large ligand, or was on Mo or a silicide.", "A random 162 steps were searched again on PET-MAD alone, about three times as hard and from another seed. In rev-vdW-DF2 its top was over 0.1 eV lower (about 14% of a typical barrier) in 24, and that much higher in 11. Only 10 of the lower ones were converged saddles that lead to the products, and those were at most 0.5 eV lower.", "As a test of the program alone, VASP made r²SCAN+rVV10 single points on the same structures for 1099 steps of smaller fragments without spin. Its barriers differed from our DFT code's by a mean 0.004 eV (0.6% of their mean size), and by at most 0.03."], "outcome": "The top is a saddle that was converged on DFT's forces, with a negative curvature along its mode. DFT relaxations from its two sides gave the structures before and after it. Those could stop at 0.05 eV/Å, so either may be a shelf and no true minimum.", "top_above_the_reactants_eV": {"rev-vdW-DF2": 0.82, "r²SCAN+rVV10": 0.94, "optB88-vdW": 0.81, "RPBE": 0.62, "range": "0.32 eV, 40% of their mean size (0.13 eV without RPBE)"}, "reaction_energy_eV": {"rev-vdW-DF2": -0.44, "r²SCAN+rVV10": -0.51, "optB88-vdW": -0.43, "RPBE": -0.49, "range": "0.08 eV, 17% of their mean size (0.08 eV without RPBE)", "signs": "agree"}, "rates": {"about": "By transition-state theory, at kT/h over the highest in free energy of the top and the two sides, with no tunnelling, diffusion or count of equivalent paths. Where two fragments meet, a constant is per site, and is to be multiplied by both coverages. The adsorbate's atoms vibrate harmonically on a rigid slab, with imaginary modes and those under 50 cm⁻¹ raised to that, which understates the entropy of what is loosely bound.", "°C": [200, 300, 400], "forward": {"rev-vdW-DF2_zero_point_change_to_the_top_eV": -0.08, "rev-vdW-DF2_prefactor_over_the_top_at_300_°C_per_s": "2.1e+13", "log10_rate_constant_per_s": {"rev-vdW-DF2": [5.3, 6.8, 7.9], "r²SCAN+rVV10": [4.1, 5.8, 6.9], "optB88-vdW": [5.5, 7.0, 8.0], "RPBE": [7.5, 8.6, 9.4], "range": [3.4, 2.8, 2.5], "range_without_RPBE": [1.4, 1.2, 1.1]}}, "backward": {"rev-vdW-DF2_zero_point_change_to_the_top_eV": -0.04, "rev-vdW-DF2_prefactor_over_the_top_at_300_°C_per_s": "1.6e+13", "log10_rate_constant_per_s": {"rev-vdW-DF2": [0.1, 2.4, 4.1], "r²SCAN+rVV10": [-1.9, 0.8, 2.7], "optB88-vdW": [0.4, 2.6, 4.3], "RPBE": [1.6, 3.7, 5.2], "range": [3.5, 2.9, 2.5], "range_without_RPBE": [2.3, 1.8, 1.6]}}}, "in_rev-vdW-DF2": {"apart": {"CH2C(O)CHC(C)O*": "C to 3 Ru; C to 1 Ru (×3); O to 1 Ru (×2)", "CH2C(O)CHCO*": "C to 1 Ru (×2); O to 1 Ru (×2); C to 3 Ru", "C*": "C to 3 Ru"}, "along_the_path": {"before": {"eV_against_the_top_on_the_structures_mesh": -0.44, "parting_C1–C2_Å": 1.51, "bonded": "C to 3 Ru; C to 1 Ru (×3); O to 1 Ru"}, "top": {"eV_against_the_top_on_the_structures_mesh": 0.0, "parting_C1–C2_Å": 1.93, "bonded": "C to 3 Ru; C to 1 Ru (×3); O to 1 Ru"}, "after": {"eV_against_the_top_on_the_structures_mesh": -0.21, "parting_C1–C2_Å": 2.48, "bonded": "C to 3 Ru; C to 1 Ru (×3); O to 1 Ru"}}, "at_the_top": {"bonds_to_the_slab_Å": {"C1–Ru(s)": [1.93, 1.96, 1.98], "C2–Ru(s)": [2.24], "C4–Ru(s)": [2.16], "C7–Ru(s)": [2.2], "O10–Ru(s)": [2.03]}, "own_bonds_Å": {"C2–O3": 1.2, "C2–C4": 1.52, "C4–C6": 1.47, "C6–C7": 1.45, "C6–O10": 1.32}, "bader_charge_e": -1.26, "bader_charges_e": {"C1": -0.59, "C2": 0.93, "O3": -1.04, "C4": -0.14, "C6": 0.61, "C7": -0.16, "O10": -1.03}, "work_function_eV": {"clean": 5.3, "with_it": 5.39}, "d_band_centre_of_the_bonded_atoms_when_clean_eV": -1.46, "largest_move_of_a_slab_atom_Å": 0.13, "wavenumbers_cm-1": "284i 108 135 158 222 250 317 346 383 440 471 505 521 557 613 661 693 787 867 894 921 984 1113 1254 1286 1403 1676 2989 3013 3068", "structure_Å": "C1 0.00 0.00 1.12; C2 -0.58 1.50 2.20; O3 0.12 1.67 3.16; C4 -2.08 1.73 2.10; H5 -2.69 1.07 2.73; C6 -2.43 3.16 2.11; C7 -3.79 3.65 2.22; H8 -4.52 2.93 2.61; H9 -3.86 4.64 2.68; O10 -1.44 4.04 2.03; Ru(s) -1.38 -0.81 0.05; Ru(s) 0.08 1.67 0.07; Ru(s) 1.48 -0.77 0.09; Ru(s) -2.64 1.59 0.02; Ru(s) -4.01 3.92 0.05; Ru(s) -1.26 3.99 0.01"}}, "run_times": ["a search for a fragment's poses with the learned potential PET-MAD (74 atoms): 269 s on 16 vCPUs (AMD EPYC).", "a search for a step's saddles with the learned potential PET-MAD (74 atoms): 794 s on 16 vCPUs (AMD EPYC).", "rev-vdW-DF2 search for a saddle and its ends in our DFT code, with the learned potential PET-MAD choosing the steps (74 atoms): 483 s on 16 vCPUs (AMD EPYC).", "rev-vdW-DF2 relaxation of a slab in our DFT code (64 atoms): 29 s on 16 vCPUs (AMD EPYC).", "rev-vdW-DF2 single point on a slab in our DFT code, with a search for lower electronic states, 3 runs (64 to 74 atoms): 16 to 310 s each on 16 vCPUs (AMD EPYC).", "r²SCAN+rVV10 single point on a slab in our DFT code, with a search for lower electronic states, 2 runs (64 to 74 atoms): 130 to 147 s each on 16 vCPUs (AMD EPYC).", "optB88-vdW single point on a slab in our DFT code, with a search for lower electronic states, 2 runs (64 to 74 atoms): 32 to 47 s each on 16 vCPUs (AMD EPYC).", "RPBE single point on a slab in our DFT code, with a search for lower electronic states, 2 runs (64 to 74 atoms): 24 to 32 s each on 16 vCPUs (AMD EPYC).", "searches for saddles and their ends with a learned potential, and not DFT (74 atoms): 13 s on one shared H100.", "rev-vdW-DF2 force constants of an adsorbate by finite differences in our DFT code, 2 runs (74 atoms): 340 to 453 s each on 16 vCPUs (AMD EPYC)."]}